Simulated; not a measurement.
{"formula": "Ta14NbMo", "space_group": "Cmmm", "property": "relaxed structure and formation energy", "method": {"name": "r²SCAN", "program": "dft", "known_error": "On alloys and other crystals with few anions or none in our tests, it missed measured formation enthalpies by 0.05 eV per atom and volumes by 1.5% on average. Its competing phases and elements may have used any of our builds. Put on one zero, their energies agreed within 0.13 meV per atom in nine of ten, but about one magnetic run in fifty ended in another state."}, "notes": ["A learned potential took the relaxation's first steps, and DFT finished it. No distortion of lower symmetry was looked for, except any that an order of spins or orbitals brings, so the crystal may be unstable against one.", "The values with spin–orbit coupling rest on a further run, with no atom moved. All the others leave it out.", "The hull is built from a list of measured and predicted phases of these elements, in the same method. Most of those were relaxed by a learned potential and then loosely by DFT, which in a few left the potential's cell as it was.", "In our tests the cohesive energies of 22 transition metals missed by 0.4 eV per atom on average, and a compound carries its elements' errors in proportion.", "The states at the Fermi level are averaged over about 0.1 eV.", "A label such as Ta1 counts that element's sites, in the structure's order.", "The formation energy is relative to bcc Ta, bcc Nb and bcc Mo.", "Our list of phases has no other structure of this formula, so none was compared."], "values": {"formation_energy_eV_per_atom": -0.023, "energy_above_hull_meV_per_atom": 15, "cohesive_energy_eV_per_atom": 7.74, "band_gap_eV": 0.0, "states_at_fermi_level_per_eV_per_atom": 1.13, "unenhanced_sommerfeld_coefficient_mJ_per_K2_per_mol_of_atoms": 2.66, "density_g_per_cm3": 15.81, "volume_Å3_per_atom": 17.87, "magnetic_order": "none", "formation_energy_with_spin_orbit_eV_per_atom": -0.025, "band_gap_with_spin_orbit_eV": 0.0, "states_at_fermi_level_with_spin_orbit_per_eV_per_atom": 1.16, "dimensions_of_bonding": 3, "is_polar": false, "nearest_neighbours_Å": {"Ta–Mo": 2.78, "Ta–Nb": 2.81, "Ta–Ta": 2.82}, "neighbours": {"Ta1 and Ta3": "14 Ta (8 at 2.82 to 2.89 and 6 at 3.28 to 3.34 Å)", "Ta2": "14 Ta at 2.86 to 3.30 Å", "Ta4": "2 Nb at 2.86 Å, 2 Mo at 2.86 Å and 10 Ta (4 at 2.88, 4 at 3.25 and 2 at 3.30 Å)", "Ta5": "12 Ta (8 at 2.82 to 2.88 and 4 at 3.26 to 3.30 Å), 1 Nb at 3.30 Å and 1 Mo at 3.33 Å", "Ta6": "1 Mo at 2.78 Å, 1 Nb at 2.81 Å and 12 Ta at 2.86 to 3.35 Å", "Nb": "12 Ta (4 at 2.81, 4 at 2.86 and 4 at 3.30 Å) and 2 Mo at 3.30 Å", "Mo": "12 Ta (4 at 2.78, 4 at 2.86 and 4 at 3.33 Å) and 2 Nb at 3.30 Å"}, "lowest_mixture_of_other_formulas": [{"formula": "Ta", "space_group": "P-42_1m", "share_of_atoms": 0.677, "formation_energy_eV_per_atom": -0.01, "lies_below_the_elements_reference": true, "structure_is_from": "the Materials Project"}, {"formula": "Ta5Mo2", "space_group": "C2/m", "share_of_atoms": 0.219, "formation_energy_eV_per_atom": -0.141, "structure_is_from": "Alexandria"}, {"formula": "Ta2Nb3", "space_group": "C2/m", "share_of_atoms": 0.104, "formation_energy_eV_per_atom": -0.005, "structure_is_by_analogy": true}], "energy_above_that_mixture_meV_per_atom": 15}, "structure": {"cell": {"a": 6.591, "b": 9.331, "c": 9.299}, "sites": [["Ta", "2a", 0, 0, 0], ["Ta", "2b", 0.5, 0, 0], ["Ta", "4e", 0.25, 0.25, 0], ["Ta", "4f", 0.25, 0.25, 0.5], ["Ta", "8n", 0, 0.2517, 0.2466], ["Ta", "8o", 0.246, 0, 0.2574], ["Nb", "2c", 0.5, 0, 0.5], ["Mo", "2d", 0, 0, 0.5]], "relaxed_in": "r²SCAN", "before_relaxation": {"source": "a calculated one from the Alexandria database", "space_group": "Cmmm", "cell": {"a": 6.645, "b": 9.35, "c": 9.343}, "sites": [["Ta", "2a", 0, 0, 0], ["Ta", "2b", 0.5, 0, 0], ["Ta", "4e", 0.25, 0.25, 0], ["Ta", "4f", 0.25, 0.25, 0.5], ["Ta", "8n", 0, 0.2516, 0.2465], ["Ta", "8o", 0.2461, 0, 0.257], ["Nb", "2c", 0.5, 0, 0.5], ["Mo", "2d", 0, 0, 0.5]]}}, "notes_on_the_results": {"notes": ["The relaxed crystal is itself among the listed phases, one from Alexandria.", "No lower state came from starting with parallel or opposed spins."]}, "run_times": {"relaxation_and_ground_state": ["The learned potential PET-MAD, first guess at the structure, which DFT may not use (16 atoms): 10 s on 4 vCPUs (Intel Xeon).", "r²SCAN single point, 2 runs (16 atoms): 16 s (108 k-points, light settings) and 24 s (32 k-points, spin-polarised) on 4 vCPUs (AMD EPYC).", "r²SCAN single point, 22 runs (16 atoms): from 8 s to 31 s (both of those: 108 k-points, spin-polarised, light settings) on 16 vCPUs, summing to 5.2 min.", "r²SCAN relaxation, 2 runs (16 atoms): 15 s (144 k-points, 6 steps) and 40 s (800 k-points, 4 steps) on 16 vCPUs (AMD EPYC).", "r²SCAN single point with band energies (16 atoms, 144 k-points, bands at 140 k-points): 18 s on 16 vCPUs (AMD EPYC).", "r²SCAN single point with density of states (16 atoms, 108 k-points, 864-point k-mesh for the density of states): 31 s on 16 vCPUs (AMD EPYC).", "r²SCAN+SOC single point with density of states (16 atoms, 108 k-points, 864-point k-mesh for the density of states): 54 s on 16 vCPUs (AMD EPYC).", "Together these used 2.1 vCPU-hours."]}}